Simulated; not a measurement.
{"formula": "GaAl7N8", "space_group": "Cm", "property": "phonon-limited carrier mobility", "of": {"carriers": "electrons"}, "method": {"name": "Iterated Boltzmann equation with all phonons and electron–phonon matrix elements in PBEsol at the structure given, dipoles and quadrupoles included, on bands that our own script fitted to HSE06's, without spin–orbit coupling", "program": "ABINIT 10.8.3, and our DFT code for HSE06's bands", "known_error": "It leaves out defects, dopants and two-phonon scattering, and in our tests on ten mobilities it gave 0.7 to 3.2 times the measured value, and typically 1.7 times."}, "notes": ["The mobility is the ordered model's. Order can split the bands' edges, and scattering by disorder is left out, so the disordered alloy's may be several times lower.", "The conductivity mass is the harmonic mean over three axes.", "The permittivities are PBEsol's, with its gap widened by 1.42 eV, as much as HSE06 widens it between PBEsol's edges. 1/ε∞ − 1/ε₀, together with the polar phonons' energy, sets how strongly those of long wavelength scatter. The polar phonons that scatter most may lie below the highest. At shorter wavelengths the scattering keeps more of PBEsol's own screening.", "Values without an axis are means over directions.", "The acoustic phonons' share is that of the resistivity's mean over directions, on the coarser mesh of wavevectors.", "The remaining notes are on the crystal's structure and ground state.", "The gap in r²SCAN is typically 20 to 30% too narrow, by our tests."], "structure": {"cell": {"a": 10.018, "b": 6.231, "c": 7.364, "beta": 132.88}, "sites": [["Ga", "2a", 0, 0, 0], ["Al", "2a", 0.0854, 0, 0.6667], ["Al", "2a", 0.5012, 0, 0.0005], ["Al", "2a", 0.5827, 0, 0.666], ["Al", "4b", 0.2511, 0.2502, 0.5007], ["Al", "4b", 0.3348, 0.2494, 0.1681], ["N", "2a", 0.3109, 0, 0.0007], ["N", "2a", 0.3929, 0, 0.6667], ["N", "2a", 0.8053, 0, 1], ["N", "2a", 0.8928, 0, 0.6602], ["N", "4b", 0.0613, 0.2506, 0.5007], ["N", "4b", 0.1471, 0.2547, 0.1709]], "relaxed_in": "r²SCAN", "starting_structure": "an ordered model of a disordered alloy, made by putting other elements into a structure from the Materials Project or the Crystallography Open Database and relaxing it with the learned potential PET-OMat"}, "values": {"drift_mobility_300K_cm2_per_V_s": 840, "principal_drift_mobility_300K_cm2_per_V_s": [610, 950, 980], "weighted_mobility_300K_cm2_per_V_s": 140, "diffusion_coefficient_300K_cm2_per_s": 22, "momentum_relaxation_time_300K_fs": 150, "acoustic_branches_share_of_resistance_to_nearest_5_percent": 45, "conductivity_mass_300K_in_electron_masses": 0.31, "principal_conductivity_mass_300K_in_electron_masses": [0.3, 0.31, 0.31], "density_of_states_mass_of_all_valleys_300K_in_electron_masses": 0.3, "effective_density_of_states_300K_1e19_per_cm3": 0.41, "modelled_seebeck_coefficient_at_1e18_per_cm3_300K_microvolt_per_K": -310, "modelled_highest_power_factor_300K_microwatt_per_cm_K2": 20, "electronic_permittivity": 4.2, "static_permittivity": 8.2, "highest_phonon_energy_meV": 112}, "ground_state": {"method": "r²SCAN", "program": "our DFT code", "energy_above_hull_meV_per_atom": 3, "magnetic_order": "none"}, "notes_on_the_results": {"notes": ["The electrons lie in one valley at Γ.", "The Seebeck coefficient and the power factor are from a model with these carriers alone, in which the conductivity is a power of the energy, fitted to the Boltzmann equation's solution. The power factor is the highest within the doping that the model covers, at about 7 × 10¹⁸ per cm³. The model leaves out scattering by dopants, screening by their carriers, and phonon drag. In our tests on 19 samples of seven crystals, within the doping that it covers, the model gave 0.3 to 1.4 times the measured Seebeck coefficients, and typically 0.8 times. It gave 1.2 to 6 times four measured power factors. Whether a crystal with so wide a gap can be doped that far isn't calculated. With a third as many wavevectors the power factor is 9% higher.", "With PBEsol's own bands (conductivity mass 0.3 mₑ) and electronic permittivity (4.7), the mobility would be about the same. With a third as many wavevectors for the carriers, the mobility is 9% higher, so a finer mesh would probably lower it further. That is for the mean. The coarser mesh gives principal values of 660, 1,100 and 1,100."]}, "run_times": {"this_property": ["ABINIT, PBEsol search for band valleys with its ground state (16 atoms): 11 min on 32 vCPUs (Intel Xeon).", "ABINIT, PBEsol DFPT electron–phonon coupling with its ground state and iterative Boltzmann mobilities (16 atoms, 3×3×3 q-mesh, k-meshes up to 46×46×40 near the band edge): 8.3 h on 60 vCPUs (AMD EPYC)."]}}